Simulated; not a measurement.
{"material": "amorphous SnO₂", "defect": "Ge in place of Sn", "method": "These results are calculated by density functional theory, in the hybrid HSE06 unless a key names another functional. The film is modelled by 6 periodic cells, with no surface, which were chosen from 8 for a low energy and a wide gap. First the learned potential PET-MAD-S 1.6 quenched them from the melt at about 60 K/ps, with springs to keep hot anions from pairing. r²SCAN then aged each by keeping whichever of over 100 local disturbances lowered it, and r²SCAN+rVV10 relaxed it to zero stress. Plain r²SCAN then relaxed its atoms once more. Each site is a random Sn atom of a cell. The film only relaxes about the defect, and isn't melted or annealed with it, so an impurity that was there during growth may be bonded otherwise. Our plane-wave PAW DFT code relaxed each charge at fixed volume and spin, first in r²SCAN (500 eV) from distorted starts and from the neighbouring charges' structures, and then in HSE06 (450 eV) from the best of those, at the k-point (¼, ¼, ¼), with Γ too for the band edges. Spin–orbit coupling and zero-point motion are left out. Charged cells have Kumagai and Oba's correction, and vertical levels that of Gake et al., both in our own code, with the film's dielectric constants from perturbation theory in r²SCAN, at Γ in one to three of its cells.", "known_error": "In our tests, mostly on vacancies, H and main-group guests in oxides and nitrides, a site's thermodynamic level in HSE06 moved by 0.05 eV in VASP at the same structures (root mean square), by 0.2 in a cell four times as large, and by 0.2 with 60% more starts, which moved a mean of six sites by 0.1. Most hardly moved, and a few by 1 eV or more. Those starts moved HSE06's vertical levels by 0.4 eV, and formation energies in both HSE06 and r²SCAN by 0.2, apart from two sites in Si₃N₄. Where we compared them, HSE06's gaps of such cells lay from about 1.5 eV under measured ones (SiO₂ and AlN) to about 1 over (Nb₂O₅), so whether a level near an edge is in a real film's gap isn't settled.", "check_against_measurements": "In HSE06, eleven vertical levels in amorphous oxides were 0.9 eV from measured absorption, photoemission and detrapping energies (root mean square), which misses our bar of 0.6, though an absorption also has the attraction that these leave out. The error in a change was 1.2 eV, against 2.1 for predicting none. HSE06's thermodynamic levels in two silicate glasses failed against redox potentials in melts: under 80% of pairs were in order, and changes were worse than predicting none. A melt compensates each charge and these cells don't, and the errors follow the defect's charge, by about 1 eV for each unit.", "definitions": "A level is the Fermi level at which two relaxed charges are equal in energy, whatever barrier lies between them. A vertical level keeps the atoms of its first charge, and has no attraction between electron and hole. Each method's edges are its own highest filled and lowest empty levels of the same cell with nothing added. They can be tail states, and they and the film's own traps can lie on the miscoordinated atoms that a fast quench leaves. U is the level at which a charge gains an electron less that at which it loses one. It is given only at sites where every carrier is on or beside the defect, and the spin on the Ge changes in both steps with no bond between anions made or broken, so its mean needn't be the difference of the mean levels. A carrier counts as spread if under about half of it lies in a sphere of 15 atoms' volume. So small a cell can't hold a shallow, hydrogen-like state. A state with no unpaired electron is spin-restricted. Each method has its own state of each charge, which is the lowest that it found, except that one with a spread carrier has to be 0.7 eV lower to count, and one with a carrier trapped elsewhere 0.5 eV. Charges that weren't tried can be lower, as the film itself can trap further carriers. A bond is any contact within 0.45 Å of the covalent radii's sum that no third atom bridges at over 80°. Formation energies have the Fermi level at the method's own valence edge, and exchange atoms with Ge and grey Sn. They leave out what the glass itself gained, where undoing the defect shows a gain. If the Ge held all the change, its formal valence would be the charge plus 4. An atom's spin or share is that in its Voronoi cell.", "charges_tried": ["+1", "0", "−1", "−2"], "site": "6 of 6", "place_angstrom": [4.28, 5.11, 2.45], "bonds_of_the_Sn_that_was_there_in_r2scan": "O at 1.94, O at 2.02, O at 2.11, O at 2.15, O at 2.19, O at 2.19 Å", "the_host_cells_atoms_by_number_of_bonds_in_r2scan": {"O": {"2": 8, "3": 61, "4": 1}, "Sn": {"5": 7, "6": 28}}, "structure_before_relaxing_made_from_the_r2scan_host": {"lattice_angstrom": [[11.036, -0.02, -0.331], [-0.02, 10.767, -0.171], [-0.331, -0.171, 11.378]], "positions_angstrom": {"O1": [4.85, 9.28, 6.89], "O2": [3.89, 9.91, 4.09], "O3": [2.71, 6.24, 3.47], "O4": [9.47, 9.41, 8.02], "O5": [6.16, 4.84, 8.57], "O6": [8.44, 7.43, 4.58], "O7": [1.76, 2.31, 2.91], "O8": [10.11, 1.2, 3.82], "O9": [5.57, 9.32, 1.49], "O10": [2.18, 9.19, 8.8], "O11": [1.41, 1.11, 9.73], "O12": [7.77, 2.54, 9.96], "O13": [6.33, 2.31, 7.04], "O14": [0.44, 9.58, 10.88], "O15": [3.7, 8.34, 10.75], "O16": [6.9, 0.8, 0.77], "O17": [3.95, 3.95, 4.07], "O18": [7.13, 0.04, 8.0], "O19": [1.82, 6.3, 9.83], "O20": [2.27, 10.71, 1.93], "O21": [5.94, 9.47, 9.78], "O22": [2.13, 7.87, 5.91], "O23": [10.85, 1.7, 0.72], "O24": [-0.2, 7.07, 3.4], "O25": [8.54, 2.58, 1.86], "O26": [10.04, 9.32, 5.06], "O27": [0.37, 2.41, 6.87], "O28": [5.15, 2.22, 10.38], "O29": [0.41, 4.64, 2.21], "O30": [4.96, 6.5, 1.28], "O31": [3.71, 0.07, 11.08], "O32": [8.27, 8.08, 1.56], "O33": [3.18, 2.52, 0.39], "O34": [0.71, 10.38, 7.2], "O35": [2.19, 5.55, 7.22], "O36": [7.56, 7.76, 10.46], "O37": [3.95, 7.14, 8.32], "O38": [6.51, 0.27, 5.11], "O39": [2.63, 3.28, 8.81], "O40": [7.45, 5.03, 0.3], "O41": [5.82, 8.35, 4.37], "O42": [4.09, 4.14, 6.58], "O43": [0.75, 4.85, 5.16], "O44": [4.21, 1.64, 5.51], "O45": [4.13, 0.46, 8.41], "O46": [6.8, 5.04, 5.98], "O47": [0.28, 3.77, 10.74], "O48": [0.1, 4.55, 8.33], "O49": [8.9, 5.67, 9.53], "O50": [8.75, 3.62, 7.44], "O51": [8.96, 1.18, 6.1], "O52": [8.42, 10.25, 10.65], "O53": [2.62, 5.11, 1.09], "O54": [7.68, 7.57, 7.45], "O55": [9.31, 3.83, 4.5], "O56": [1.39, 0.34, 4.61], "O57": [9.99, 1.33, 8.86], "O58": [6.19, 5.39, 3.31], "O59": [2.34, 7.82, 1.09], "O60": [9.43, 5.92, 6.42], "O61": [4.3, 4.95, 10.26], "O62": [8.78, 5.51, 2.22], "O63": [4.53, 6.48, 5.41], "O64": [-0.05, 7.38, 8.27], "O65": [10.6, 9.62, 1.99], "O66": [6.87, 2.84, 3.99], "O67": [7.91, 10.31, 2.98], "O68": [4.86, 1.07, 2.82], "O69": [10.82, 6.63, 0.1], "O70": [5.52, 3.57, 1.5], "Sn71": [-0.12, 5.76, 9.91], "Sn72": [5.42, 0.49, 6.83], "Sn73": [8.78, 6.56, 0.27], "Sn74": [3.81, 5.01, 8.33], "Sn75": [3.31, 1.68, 9.77], "Sn76": [8.8, 1.57, 0.14], "Sn77": [7.35, 4.09, 2.28], "Sn78": [3.29, 6.45, 11.25], "Sn79": [0.55, 2.72, 8.95], "Sn80": [5.83, 10.04, 3.29], "Sn81": [1.43, 3.25, 1.09], "Sn82": [8.2, 1.77, 7.95], "Sn83": [-0.12, 0.58, 5.96], "Sn84": [6.14, 3.91, 10.3], "Sn85": [9.55, 7.96, 6.49], "Sn86": [3.93, 8.38, 5.34], "Sn87": [5.52, 3.35, 5.45], "Sn88": [7.88, 5.45, 7.72], "Sn89": [11.24, 10.25, 8.74], "Sn90": [9.36, 8.68, 3.19], "Sn91": [6.6, 6.61, 4.8], "Sn92": [8.15, 1.3, 4.24], "Sn93": [7.17, 9.48, 0.36], "Sn94": [10.37, 4.1, 6.19], "Sn95": [4.18, 9.2, 8.94], "Sn96": [2.78, 5.3, 5.3], "Sn97": [0.42, 0.61, 2.7], "Sn98": [1.91, 7.44, 7.88], "Sn99": [3.13, 1.02, 3.88], "Sn100": [5.05, 1.63, 0.93], "Sn101": [2.59, 9.67, 0.28], "Sn102": [7.71, 9.14, 8.89], "Sn103": [1.22, 6.54, 2.03], "Sn104": [10.31, 5.11, 3.42], "Ge105": [4.28, 5.11, 2.45]}}, "gap_in_hse06_ev": 2.37, "gap_in_r2scan_ev": 1.29, "levels": [{"charges": "+1/0", "above_valence_edge_in_hse06_ev": 0.95, "below_conduction_edge_in_hse06_ev": 1.42, "above_valence_edge_in_r2scan_ev": 0.24, "notes_on_hse06": ["Here a carrier lies mainly on the film's atoms beyond the defect's first neighbours at charge +1, in a trap that the film has anyway or that the defect made."]}, {"charges": "0/−1", "above_valence_edge_in_hse06_ev": null, "below_conduction_edge_in_hse06_ev": null, "notes_on_hse06": ["Here there is no value, as a carrier is spread over the cell at charge −1."]}, {"charges": "−1/−2", "above_valence_edge_in_hse06_ev": null, "below_conduction_edge_in_hse06_ev": null, "notes_on_hse06": ["Here there is no value, as a carrier is spread over the cell at charge −1."]}, {"charges": "0/−2", "above_valence_edge_in_hse06_ev": 3.45, "below_conduction_edge_in_hse06_ev": -1.08, "notes_on_hse06": ["Here it lies above the conduction edge, so charge −2 is at best metastable."]}], "vertical_levels": [{"from_charge": "−2", "to_charge": "−1", "above_valence_edge_in_hse06_ev": 1.03, "below_conduction_edge_in_hse06_ev": 1.34}], "states_in_hse06": [{"charge": "+1", "unpaired_electrons": 1, "carriers": "some trapped elsewhere in the film", "lowest_of_the_charges_tried_at_fermi_levels": "below 0.95 eV", "formation_energy_in_r2scan_ev": -0.18, "correction_included_in_hse06_ev": 0.03, "bonds_of_the_added_Ge": "O at 1.75, O at 1.82, O at 1.84, O at 1.85, O at 1.95 Å", "atoms_with_most_spin": [{"atom": "O22", "spin": 0.84, "from_the_added_atom_angstrom": 5.8, "bonds": "Sn at 2.09, Sn at 2.15 Å"}], "other_minima": [{"uncorrected_energy_over_this_in_hse06_ev": 0.55, "unpaired_electrons": 1, "carriers": "on or beside the defect"}, {"uncorrected_energy_over_this_in_hse06_ev": 1.05, "unpaired_electrons": 1, "carriers": "on or beside the defect"}], "unpaired_electrons_tried_in_either_method": [1], "starts": {"HSE06": 3, "r²SCAN": 14}, "largest_force_ev_per_angstrom": 0.045, "relaxed_positions_of_atoms_that_moved_over_0.15_angstrom": {"O1": [4.7, 9.3, 6.74], "O3": [2.4, 7.09, 4.02], "O6": [8.18, 7.61, 4.77], "O8": [10.08, 0.93, 3.74], "O17": [4.0, 4.36, 3.84], "O22": [1.9, 8.34, 6.21], "O23": [10.59, 1.4, 0.75], "O24": [-0.49, 6.99, 3.72], "O25": [8.37, 2.32, 2.04], "O29": [0.9, 5.13, 2.28], "O30": [5.05, 6.53, 1.46], "O35": [2.2, 5.7, 7.15], "O41": [5.56, 8.26, 4.13], "O43": [0.89, 4.72, 5.14], "O44": [4.25, 1.75, 5.41], "O47": [0.4, 3.81, 10.88], "O52": [8.33, 10.12, 10.67], "O53": [3.17, 4.98, 1.25], "O55": [9.49, 3.77, 4.44], "O62": [9.04, 5.22, 2.05], "O63": [4.46, 6.59, 5.59], "O64": [-0.1, 7.34, 8.41], "O65": [10.92, 9.22, 2.25], "O69": [10.74, 6.79, 0.17], "Sn76": [8.69, 1.44, 0.18], "Sn77": [7.48, 4.03, 2.38], "Sn78": [3.35, 6.44, 11.4], "Sn81": [1.77, 3.56, 1.19], "Sn86": [3.71, 8.39, 5.15], "Sn90": [9.22, 8.64, 3.31], "Sn91": [6.43, 6.66, 4.82], "Sn93": [7.08, 9.35, 0.33], "Sn98": [1.86, 7.41, 8.14], "Sn103": [0.95, 7.37, 2.39], "Sn104": [10.55, 4.95, 3.31], "Ge105": [4.69, 5.03, 2.29]}}, {"charge": "0", "unpaired_electrons": 0, "lowest_of_the_charges_tried_at_fermi_levels": "above 0.95 eV", "formation_energy_in_r2scan_ev": 0.07, "bonds_of_the_added_Ge": "O at 1.75, O at 1.83, O at 1.84, O at 1.86, O at 1.95 Å", "unpaired_electrons_tried_in_either_method": [0], "starts": {"HSE06": 1, "r²SCAN": 7}, "largest_force_ev_per_angstrom": 0.031, "relaxed_positions_of_atoms_that_moved_over_0.15_angstrom": {"O1": [4.76, 9.29, 6.76], "O3": [2.49, 7.0, 3.83], "O6": [8.19, 7.6, 4.75], "O8": [10.09, 0.94, 3.74], "O10": [2.17, 9.22, 8.96], "O17": [3.99, 4.34, 3.86], "O22": [2.0, 8.23, 6.17], "O23": [10.59, 1.41, 0.76], "O24": [-0.47, 6.99, 3.71], "O25": [8.37, 2.35, 2.04], "O29": [0.84, 5.08, 2.25], "O30": [5.04, 6.51, 1.44], "O41": [5.57, 8.28, 4.16], "O43": [0.88, 4.74, 5.12], "O44": [4.25, 1.75, 5.42], "O47": [0.4, 3.81, 10.87], "O52": [8.33, 10.13, 10.67], "O53": [3.14, 4.99, 1.26], "O55": [9.49, 3.75, 4.45], "O62": [9.0, 5.25, 2.08], "O63": [4.47, 6.58, 5.56], "O65": [10.93, 9.21, 2.25], "O69": [10.75, 6.78, 0.15], "Sn76": [8.68, 1.44, 0.18], "Sn81": [1.75, 3.55, 1.19], "Sn86": [3.67, 8.39, 5.18], "Sn90": [9.23, 8.63, 3.31], "Sn91": [6.43, 6.67, 4.82], "Sn93": [7.08, 9.36, 0.33], "Sn96": [2.8, 5.42, 5.2], "Sn97": [0.43, 0.47, 2.61], "Sn103": [1.0, 7.34, 2.4], "Sn104": [10.53, 4.95, 3.31], "Ge105": [4.65, 5.03, 2.31]}}, {"charge": "−1", "unpaired_electrons": 1, "carriers": "some spread over the cell", "bonds_of_the_added_Ge": "O at 1.75, O at 1.82, O at 1.84, O at 1.86, O at 1.96 Å", "atoms_with_most_spin": [{"atom": "Sn76", "spin": 0.03, "from_the_added_atom_angstrom": 5.8, "bonds": "O at 2.00, O at 2.04, O at 2.06, O at 2.07, O at 2.09 Å"}], "other_minima": [{"uncorrected_energy_over_this_in_hse06_ev": 1.55, "unpaired_electrons": 1, "carriers": "on or beside the defect"}], "unpaired_electrons_tried_in_either_method": [1], "starts": {"HSE06": 3, "r²SCAN": 9}, "largest_force_ev_per_angstrom": 0.021, "relaxed_positions_of_atoms_that_moved_over_0.15_angstrom": {"O1": [4.76, 9.29, 6.77], "O3": [2.49, 7.0, 3.83], "O6": [8.19, 7.61, 4.75], "O8": [10.09, 0.94, 3.74], "O10": [2.17, 9.22, 8.97], "O17": [3.97, 4.34, 3.86], "O22": [2.0, 8.22, 6.18], "O23": [10.61, 1.43, 0.76], "O24": [-0.47, 6.99, 3.72], "O25": [8.38, 2.35, 2.03], "O29": [0.83, 5.08, 2.25], "O30": [5.03, 6.51, 1.44], "O41": [5.56, 8.27, 4.16], "O43": [0.87, 4.74, 5.13], "O47": [0.4, 3.81, 10.87], "O52": [8.33, 10.13, 10.67], "O53": [3.13, 4.98, 1.26], "O55": [9.48, 3.75, 4.45], "O62": [8.99, 5.26, 2.08], "O63": [4.46, 6.58, 5.57], "O65": [10.93, 9.21, 2.24], "O69": [10.75, 6.79, 0.15], "Sn76": [8.69, 1.45, 0.18], "Sn81": [1.74, 3.54, 1.19], "Sn86": [3.66, 8.39, 5.18], "Sn90": [9.23, 8.64, 3.3], "Sn91": [6.43, 6.67, 4.82], "Sn97": [0.43, 0.47, 2.61], "Sn103": [1.0, 7.33, 2.4], "Sn104": [10.52, 4.96, 3.32], "Ge105": [4.64, 5.03, 2.31]}}, {"charge": "−2", "unpaired_electrons": 0, "carriers": "on or beside the defect", "correction_included_in_hse06_ev": 0.51, "bonds_of_the_added_Ge": "O at 1.74, O at 1.87, O at 1.96, Sn at 2.68 Å", "other_minima": [{"uncorrected_energy_over_this_in_hse06_ev": -0.57, "unpaired_electrons": 0, "carriers": "some spread over the cell"}, {"uncorrected_energy_over_this_in_hse06_ev": 0.14, "unpaired_electrons": 2, "carriers": "some away from the defect"}], "unpaired_electrons_tried_in_either_method": [0, 2], "starts": {"HSE06": 3, "r²SCAN": 19}, "largest_force_ev_per_angstrom": 0.007, "relaxed_positions_of_atoms_that_moved_over_0.15_angstrom": {"O2": [3.87, 10.13, 4.17], "O3": [2.69, 7.56, 3.48], "O5": [6.14, 4.76, 8.71], "O6": [8.22, 7.54, 4.7], "O7": [1.99, 2.08, 2.56], "O10": [2.19, 9.13, 8.97], "O14": [0.32, 9.7, 10.77], "O15": [3.78, 8.21, 10.76], "O17": [3.82, 3.4, 4.28], "O20": [1.99, 10.15, 1.84], "O22": [2.06, 8.18, 6.14], "O23": [10.64, 1.41, 0.7], "O25": [8.39, 2.45, 2.09], "O28": [5.18, 2.11, 10.23], "O29": [0.1, 4.01, 2.05], "O30": [4.6, 6.61, 1.64], "O33": [3.3, 2.65, 0.24], "O40": [7.41, 5.19, 0.32], "O41": [5.64, 8.33, 4.26], "O42": [4.24, 4.17, 6.66], "O43": [0.88, 4.91, 5.03], "O44": [4.32, 1.55, 5.84], "O45": [4.16, 0.3, 8.41], "O47": [0.44, 3.78, 10.66], "O53": [2.52, 5.24, 1.37], "O55": [9.47, 3.97, 4.36], "O56": [1.47, 0.59, 4.58], "O57": [10.05, 1.41, 8.73], "O59": [2.0, 7.8, 0.74], "O65": [10.69, 9.58, 2.31], "O70": [5.92, 3.41, 1.12], "Sn72": [5.54, 0.34, 6.88], "Sn76": [8.69, 1.5, 0.27], "Sn78": [3.17, 6.38, 11.36], "Sn79": [0.65, 2.8, 8.85], "Sn81": [1.65, 3.45, 1.04], "Sn84": [6.1, 3.84, 10.5], "Sn86": [3.75, 8.42, 5.2], "Sn87": [5.59, 3.25, 5.58], "Sn89": [11.17, 10.37, 8.66], "Sn90": [9.17, 8.66, 3.31], "Sn91": [6.43, 6.6, 4.77], "Sn95": [4.23, 9.05, 8.86], "Sn96": [2.94, 5.03, 5.28], "Sn99": [3.27, 1.38, 4.11], "Sn101": [2.53, 9.59, -0.08], "Sn103": [1.18, 8.3, 2.44], "Sn104": [10.56, 5.11, 3.14], "Ge105": [3.51, 5.91, 2.81]}}]}